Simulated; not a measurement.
{"formula": "AgCuSe", "space_group": "C2/m", "property": "optical response and colour of a metal", "method": {"name": "r²SCAN", "program": "dft", "known_error": "In our tests on 21 metals, its reflectance near 633 nm missed the measured one by 4 percentage points in the median, but by 19 to 28 in copper, TiN and AuAl₂, and in an earlier test by 38 in VN."}, "notes": ["The spectrum is that of independent particles, without local fields or spin–orbit coupling. The free electrons' damping isn't calculated, but taken as 0.1 eV. The transitions between bands are smeared by 0.1 eV, and their lifetimes, which would smooth peaks and dips, are left out.", "A reflectance is a flat surface's at normal incidence, and the colour is that of its mirror reflection in daylight. They and ε are means over polarisations. The film is free-standing and has that mean ε, and the sunlight is AM1.5G. The sphere is far smaller than the wavelength, and a value for a range is a mean over photon energy. The dip is the lowest clear local minimum from 390 to 750 nm, and its place is only rough.", "r²SCAN puts the filled d bands of Ag and Cu too high, so any transitions from them begin too low, in a true metal by some tenths of an eV.", "The remaining notes are on the crystal's structure and ground state.", "r²SCAN puts Cu's and Ag's filled d levels too high, so such a compound's gap is typically 0.6 to 1.1 eV too narrow, and can close."], "caution": "The crystal's structure or ground state is in some doubt; see the notes after the results.", "structure": {"cell": {"a": 7.688, "b": 5.139, "c": 6.198, "beta": 101.51}, "sites": [["Ag", "4i", 0.0522, 0, 0.2603], ["Cu", "4e", 0.25, 0.25, 0], ["Se", "4i", 0.2948, 0, 0.7063]], "relaxed_in": "r²SCAN", "starting_structure": "a calculated one from the Alexandria database"}, "values": {"unscreened_plasma_energy_of_free_electrons_eV": null, "polarisation_of_plasmon_and_onset": "none, as they are those of the mean ε", "lowest_plasmon_eV": null, "interband_onset_eV": null, "reflectance_percent": {"450 nm": 35, "550 nm": 31, "633 nm": 34, "650 nm": 36}, "permittivity_at_633_nm": {"ε1": 7.6, "ε2": 5.4}, "dip_in_reflectance": {"wavelength_nm": 570, "reflectance_percent": 30}, "interband_ε2": {"0.5 eV": 0.87, "0.75 eV": 1.1, "1 eV": 6.2, "1.25 eV": 7.7, "1.5 eV": 8.1, "2 eV": 5.1, "3 eV": 10, "5 eV": 7.1}, "colour_CIELAB": {"L*": 63, "a*": 3, "b*": -4, "C*": 5}, "sunlight_absorbed_by_an_opaque_piece_percent": 66, "daylight_through_a_10_nm_film_percent": 52, "width_of_hyperbolic_range_eV": 0.0, "absorption_of_a_small_sphere_in_water_um2_per_um3": {"400 to 700 nm": 9.3, "700 to 1350 nm": 2.7}, "mean_interband_ε2_from_800_to_2500_nm": 5.0}, "ground_state": {"method": "r²SCAN", "program": "dft", "energy_above_hull_meV_per_atom": 8, "magnetic_order": "none"}, "notes_on_the_results": {"notes": ["In this method it is a semimetal, whose few free carriers depend on how the Fermi level is smeared. Their plasma energy comes out about 1.0 eV (1.3 along b, 0.9 at 18° from a and 0.5 at 30° from c), which is too rough to count as a value, and the plasmon gets none either.", "Up to 8 eV, the mean ε₂ of the transitions between bands has local peaks of 8.6 at 1.6 eV and 10 at 3.8 eV. It is already over 1 at 0.3 eV, the lowest energy that is looked at, so no onset is given. But it falls under 1 higher up. Counting only energies below 5 eV, it stays there longest from 0.44 eV, and that stretch ends at 0.73 eV.", "At 633 nm, by axis, ε is −0.18 + 8.6i along b, 10 + 4.0i along a and 13 + 3.6i perpendicular to the ab plane. Depending on the polarisation, the reflectance runs from 30 to 40%, a contrast of 10 points.", "Between 0.5 and 5 eV, a small sphere of it in water absorbs with its most prominent peak at 2.01 eV, where its cross-section for each volume is 9.7 μm² per μm³ and ε is 0.67 + 7.5i for the polarisation that absorbs most. By 5 eV that cross-section has risen further, to 51. The sphere's plasmon needs ε₁ near −3.5 and a small ε₂.", "From 5.98 eV to 7.74 eV, ε₁ is negative for one polarisation and positive for another, and that is the widest of several such stretches. But to count as hyperbolic it has to be larger in size than ε₂ in both, and no such range is 0.05 eV wide. Within that stretch it comes nearest at 7.43 eV, where ε is −0.64 + 5.2i at 10° from c and 0.56 + 4.6i at 22° from a.", "The remaining notes are on the crystal's structure and ground state.", "Only estimates put some other structures of this formula higher, so one may still be lower. They rest partly on a stored DFT result in the DFT code's r²SCAN+rVV10, shifted by a fit to the scale of the DFT code's r²SCAN, and partly on a structure that a learned potential relaxed, and DFT didn't."]}, "run_times": {"this_property": ["r²SCAN single point with independent-particle optics (6 atoms, 576 k-points, 144-point k-mesh for the optics, 90 bands, k·p interpolation between the k-points): 77 s on 4 vCPUs (AMD EPYC)."]}}